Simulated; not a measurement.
{"formula": "Pd7AgGa2", "space_group": "I4/mmm", "property": "relaxed structure and formation energy", "method": {"name": "r²SCAN", "program": "dft", "known_error": "On alloys and other crystals with few anions or none in our tests, it missed measured formation enthalpies by 0.05 eV per atom and volumes by 1.5% on average. Its competing phases and elements may have used any of our builds. Put on one zero, their energies agreed within 0.13 meV per atom in nine of ten, but about one magnetic run in fifty ended in another state."}, "notes": ["A learned potential took the relaxation's first steps, and DFT finished it. No distortion of lower symmetry was looked for, except any that an order of spins or orbitals brings, so the crystal may be unstable against one.", "The hull is built from a list of measured and predicted phases of these elements, in the same method. Most of those were relaxed by a learned potential and then loosely by DFT, which in a few left the potential's cell as it was.", "In our tests the cohesive energies of 22 transition metals missed by 0.4 eV per atom on average, and a compound carries its elements' errors in proportion.", "The states at the Fermi level are averaged over about 0.1 eV.", "A label such as Pd1 counts that element's sites, in the structure's order.", "The formation energy is relative to fcc Pd (ferromagnetic in r²SCAN, unlike the real metal; the moments lower that metal by about 10 meV per Pd atom), fcc Ag and α-Ga.", "Our list of phases has no other structure of this formula, so none was compared."], "values": {"formation_energy_eV_per_atom": -0.338, "energy_above_hull_meV_per_atom": 82, "cohesive_energy_eV_per_atom": 4.06, "band_gap_eV": 0.0, "states_at_fermi_level_per_eV_per_atom": 0.39, "unenhanced_sommerfeld_coefficient_mJ_per_K2_per_mol_of_atoms": 0.92, "density_g_per_cm3": 10.3, "volume_Å3_per_atom": 16.0, "magnetic_order": "none", "dimensions_of_bonding": 3, "is_polar": false, "nearest_neighbours_Å": {"Pd–Ga": 2.48, "Pd–Ag": 2.81, "Pd–Pd": 2.81}, "neighbours": {"Pd1": "8 Pd at 2.81 Å and 4 Ag at 2.88 Å [cuboctahedron]", "Pd2": "4 Ga at 2.51 Å and 6 Pd (4 at 2.88 and 2 at 2.90 Å)", "Pd3": "2 Ga at 2.48 Å (110° apart), 7 Pd (2 at 2.81, 4 at 2.88 and 1 at 2.90 Å) and 2 Ag at 2.81 Å", "Ag": "12 Pd (8 at 2.81 and 4 at 2.88 Å) [cuboctahedron]", "Ga": "8 Pd (4 at 2.48 and 4 at 2.51 Å) [cube]"}, "lowest_mixture_of_other_formulas": [{"formula": "Pd13Ga5", "space_group": "C2/m", "share_of_atoms": 0.6, "formation_energy_eV_per_atom": -0.558, "structure_is_from": "the Materials Project"}, {"formula": "PdAg", "space_group": "R-3m", "share_of_atoms": 0.2, "formation_energy_eV_per_atom": -0.076, "structure_is_from": "the Materials Project"}, {"formula": "Pd5Ga", "space_group": "Pnma", "share_of_atoms": 0.2, "formation_energy_eV_per_atom": -0.351, "structure_is_by_analogy": true}], "energy_above_that_mixture_meV_per_atom": 82}, "structure": {"cell": {"a": 4.068, "c": 19.34}, "sites": [["Pd", "2a", 0, 0, 0], ["Pd", "4d", 0, 0.5, 0.25], ["Pd", "8g", 0, 0.5, 0.1001], ["Ag", "2b", 0, 0, 0.5], ["Ga", "4e", 0, 0, 0.1738]], "relaxed_in": "r²SCAN", "before_relaxation": {"source": "a calculated one from the Alexandria database", "space_group": "I4/mmm", "cell": {"a": 4.102, "c": 19.614}, "sites": [["Pd", "2a", 0, 0, 0], ["Pd", "4d", 0, 0.5, 0.25], ["Pd", "8g", 0, 0.5, 0.1001], ["Ag", "2b", 0, 0, 0.5], ["Ga", "4e", 0, 0, 0.174]]}}, "notes_on_the_results": {"notes": ["No lower state came from starting with parallel spins."]}, "run_times": {"relaxation_and_ground_state": ["The learned potential PET-MAD, first guess at the structure, which DFT may not use (10 atoms): 14 s on 4 vCPUs (AMD EPYC).", "r²SCAN single point, 5 runs (10 atoms): from 13 s (243 k-points, light settings) to 23 s (576 k-points) on 4 vCPUs (Intel Xeon), summing to 96 s.", "r²SCAN relaxation (10 atoms, 243 k-points, 4 steps): 31 s on 4 vCPUs (Intel Xeon).", "r²SCAN relaxation (10 atoms, 576 k-points, 5 steps): 9 s on 16 vCPUs (Intel Xeon).", "r²SCAN single point with band energies (10 atoms, 288 k-points, bands at 157 k-points): 14 s on 16 vCPUs (Intel Xeon).", "Together these used 16 vCPU-minutes."]}}